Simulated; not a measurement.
{"formula": "Ca3Pd6Ga2", "space_group": "Im-3m", "property": "plasma frequency and Fermi velocity", "method": {"name": "r²SCAN", "program": "The DFT code and BoltzTraP2 26.3.1", "known_error": "In our tests on 28 metals, its plasma frequencies missed the measured ones by 13% in the median and were mostly too high, most of all in the magnets Fe and FeSn, at 1.7 and 2.6 times the measured."}, "notes": ["BoltzTraP2 interpolated the bands from 328 irreducible k-points. The sums over the Fermi surface are at 300 K, without spin–orbit coupling. The plasma frequency is Drude's, unscreened. All electrons are taken to have one mean free path λ, which isn't calculated. Correlations that make electrons heavier are left out."], "structure": {"cell": {"a": 9.507}, "sites": [["Ca", "12e", 0.3033, 0, 0], ["Pd", "24h", 0, 0.3217, 0.3217], ["Ga", "8c", 0.25, 0.25, 0.25]], "relaxed_in": "r²SCAN", "starting_structure": "a calculated one from the Alexandria database"}, "values": {"plasma_frequency_eV": 3.85, "rms_fermi_velocity_1e5_m_per_s": 5.17, "resistivity_times_mean_free_path_1e-16_ohm_m2": 17.8}, "ground_state": {"method": "r²SCAN", "program": "dft", "energy_above_hull_meV_per_atom": 18, "magnetic_order": "none"}, "notes_on_the_results": {"notes": ["On their own k-mesh, these sums have 0.42 states per eV and atom at the Fermi level."]}, "run_times": {"this_property": ["r²SCAN single point with band energies, 9 runs (22 atoms, 5×5×5 k-mesh): from 12 s (bands at 29 k-points) to 3.0 min (bands at 320 k-points) on 16 vCPUs (Intel Xeon), summing to 9.7 min.", "BoltzTraP2, band interpolation and Boltzmann transport, 5 runs (22 atoms, 10 bands): from 4 s (16 irreducible k-points) to 8 s (328 irreducible k-points) on 4 vCPUs (Intel Xeon), summing to 27 s.", "Together these used 2.6 vCPU-hours."]}}